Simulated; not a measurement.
{"formula": "Ba2ZnF7", "space_group": "C2/c", "property": "magnetic ground state among collinear orders", "method": {"name": "r²SCAN", "program": "dft", "known_error": "On oxides and halides that come out as metals without a U in our tests, it told rightly whether a magnet has a net moment or is an antiferromagnet in 25 of 44, and gave moments to 32 of 38 that have no magnetic order. Its competing phases and elements may have used any of our builds. Put on one zero, their energies agreed within 0.13 meV per atom in nine of ten, but about one magnetic run in fifty ended in another state."}, "notes": ["The moments are spins alone, and a site's is that within a sphere whose radius is about 0.4 of its atom's shortest bond.", "A label such as F1 counts that element's sites, in the structure's order.", "Without a U, r²SCAN can turn an insulating oxide or halide with moments into a metal.", "r²SCAN can give a metal moments that are too large, or that the real one lacks, and can choose the wrong order."], "caution": "Some of these results are doubtful; see the notes after them.", "values": {"magnetic_order": "ferromagnetic", "kind_of_order_is_decided_in_this_method": true, "net_moment_μB_per_formula_unit": 1.0, "magnetisation_T": 0.074, "site_moments_μB": {"Zn": 0.18, "F1": 0.12, "F2": 0.11, "F3": 0.12, "F4": 0.13}, "spin_polarisation_at_fermi_level_percent": -100, "whole_band_gap_of_the_insulating_spin_eV": 7.09, "list_of_orders": [{"order": "parallel spins", "energy_meV_per_magnetic_atom": 0}, {"order": "spins opposed in none of the Zn–Zn pairs at 3.62 Å and 1/4 at 6.47 Å", "energy_meV_per_magnetic_atom": 13.2}, {"order": "spins opposed in all of the Zn–Zn pairs at 3.62 Å and none at 6.47 Å", "energy_meV_per_magnetic_atom": 22}, {"order": "spins opposed in half of the Zn–Zn pairs at 3.62 Å and none at 6.47 Å", "energy_meV_per_magnetic_atom": 22}]}, "structure": {"cell": {"a": 11.606, "b": 9.198, "c": 7.232, "beta": 125.48}, "sites": [["Ba", "8f", 0.1625, 0.1434, 0.1848], ["Zn", "4e", 0, 0.5105, 0.25], ["F", "4e", 0, 0.9696, 0.25], ["F", "8f", 0.0516, 0.3704, 0.4742], ["F", "8f", 0.146, 0.356, 0.9212], ["F", "8f", 0.2357, 0.1092, 0.6057]], "relaxed_in": "r²SCAN", "starting_structure": "a calculated one from the Alexandria database"}, "ground_state": {"method": "r²SCAN", "program": "dft", "energy_above_hull_meV_per_atom": 86}, "notes_on_the_results": {"notes": ["By their coarse meshes of k-points, the list's energies can be several meV off.", "The polarisation is averaged over about 0.1 eV, and is negative since it favours the minority spin.", "This is the lowest state found from 12 collinear starts. The list's distances and energies, per Zn, are from rougher runs with fewer k-points, on the structure relaxed from parallel spins. With the two compared states relaxed and with the full k-points, the best other state of short period (spins opposed in all of the pairs at 3.62 Å and none at 6.47 Å) lies 19.3 meV per Zn higher. An order that turns over less often, as with two layers up and two down, or unevenly, as with one spin in four, lies closer to parallel spins, at +13.1 meV per Zn with the full k-points, but isn't counted as the best other state. The list leaves out further states, from +23 up.", "It is a half-metal, with its gap in the majority spin."]}}